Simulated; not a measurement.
{"formula": "Ti4ZnN2", "space_group": "Cmcm", "property": "plasma frequency and Fermi velocity", "method": {"name": "r²SCAN", "program": "The DFT code and BoltzTraP2 26.3.1", "known_error": "In our tests on 28 metals, its plasma frequencies missed the measured ones by 13% in the median and were mostly too high, most of all in the magnets Fe and FeSn, at 1.7 and 2.6 times the measured."}, "notes": ["BoltzTraP2 interpolated the bands from 220 irreducible k-points. The sums over the Fermi surface are at 300 K, without spin–orbit coupling. The plasma frequency is Drude's, unscreened. All electrons are taken to have one mean free path λ, which isn't calculated. Correlations that make electrons heavier are left out."], "structure": {"cell": {"a": 3.081, "b": 10.35, "c": 10.769}, "sites": [["Ti", "4a", 0, 0, 0], ["Ti", "4c", 0, 0.4157, 0.25], ["Ti", "8f", 0, 0.2579, 0.6036], ["Zn", "4c", 0, 0.1111, 0.25], ["N", "8f", 0, 0.3663, 0.0603]], "relaxed_in": "r²SCAN", "starting_structure": "a calculated one from the Alexandria database"}, "values": {"plasma_frequency_eV": 3.02, "rms_fermi_velocity_1e5_m_per_s": 3.56, "resistivity_times_mean_free_path_1e-16_ohm_m2": 19.8, "lowest_plasma_frequency_eV": 1.96, "highest_plasma_frequency_eV": 3.95, "resistivity_times_mean_free_path_along_best_axis_1e-16_ohm_m2": 11.3, "resistivity_times_mean_free_path_along_worst_axis_1e-16_ohm_m2": 46.2}, "ground_state": {"method": "r²SCAN", "program": "dft", "energy_above_hull_meV_per_atom": 16, "magnetic_order": "none"}, "notes_on_the_results": {"notes": ["The plasma frequency is 3.95 eV along a, 2.81 along c and 1.96 along b, with a root mean square of 3.02. On their own k-mesh, these sums have 0.34 states per eV and atom at the Fermi level.", "The resistivity times λ is 11.3 × 10⁻¹⁶ Ω m² along a, 24.2 along c and 46.2 along b, with a harmonic mean of 19.8."]}, "run_times": {"this_property": ["r²SCAN single point with band energies, 3 runs (14 atoms, 324 k-points): from 11 s (bands at 96 k-points) to 19 s (bands at 320 k-points) on 16 vCPUs (AMD EPYC), summing to 45 s.", "BoltzTraP2, band interpolation and Boltzmann transport, 2 runs (14 atoms, 7 bands): 3 s (96 irreducible k-points) and 3 s (220 irreducible k-points) on 4 vCPUs (AMD EPYC).", "Together these used 12 vCPU-minutes."]}}